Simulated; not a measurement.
{"material": "amorphous In₄₄Ga₂₈Zn₂₈ oxide", "nominal_atomic_percent": {"Ga": 11.86, "In": 18.64, "O": 57.63, "Zn": 11.86}, "how_its_cells_were_made": "The learned potential PET-MAD-S 1.6 cooled 6 melts of about 98 atoms (starting temperature 3100 to 3800 K) at 71 to 210 K/ps, with its pressure corrected to DFT's, to 45% of their starting temperature, and then to 300 K in a few ps. VASP, in r²SCAN+rVV10 without spin, then relaxed each glass's atoms and volume at 0 K. Springs kept the hot anions from pairing. So fast a quench leaves more disorder than a real glass has, and the composition may really crystallise or unmix.", "cell": "Number 4 of 6. One cell's values scatter about the glass's.", "atoms_in_the_cell": {"Ga": 12, "In": 18, "O": 57, "Zn": 12}, "structure": {"method": "A learned potential's quench, last relaxed in r²SCAN+rVV10 by our DFT code.", "cubic_cell_side_angstrom": 10.733, "positions_angstrom": {"Ga": [[2.51, 9.17, 1.84], [9.73, 5.26, 9.96], [7.53, 6.54, 4.85], [5.05, 8.32, 5.53], [3.82, 6.85, 8.1], [4.82, 9.81, 8.31], [7.34, 3.31, 6.33], [3.63, 2.79, 3.61], [4.02, 6.07, 0.15], [0.85, 3.61, 4.2], [2.46, 1.59, 7.73], [1.46, 3.31, 1.01]], "In": [[6.75, 3.63, 3.29], [4.09, 4.53, 6.18], [5.18, 0.41, 2.77], [1.55, 4.5, 8.42], [5.72, 0.65, 5.87], [6.81, 6.18, 7.99], [10.57, 1.34, 6.27], [9.51, 7.91, 8.83], [9.73, 5.58, 2.8], [7.38, 10.09, 0.23], [10.43, 8.98, 4.08], [1.63, 7.82, 10.04], [8.65, 0.94, 3.56], [0.32, 0.08, 9.92], [8.6, 1.89, 8.57], [1.74, 6.77, 5.21], [5.27, 2.51, 8.56], [9.03, 2.81, 0.65]], "O": [[2.27, 0.83, 9.44], [8.7, 3.71, 9.48], [5.93, 9.45, 6.85], [0.63, 8.91, 8.61], [4.29, 0.77, 7.54], [2.65, 6.11, 9.45], [10.52, 6.96, 10.58], [5.12, 6.72, 6.72], [2.6, 5.85, 6.89], [0.99, 2.75, 7.39], [7.79, 5.42, 3.44], [7.66, 8.14, 1.37], [10.01, 0.51, 8.14], [0.06, 1.94, 4.21], [2.96, 7.46, 1.06], [0.71, 4.37, 2.45], [3.38, 8.64, 8.42], [0.1, 7.35, 2.67], [5.54, 10.18, 9.91], [4.08, 1.16, 4.5], [2.38, 2.22, 2.29], [0.63, 4.13, 10.29], [2.55, 3.56, 4.88], [9.12, 2.99, 6.63], [6.94, 2.18, 4.85], [8.08, 7.87, 7.37], [1.75, 0.33, 6.43], [2.93, 6.35, 3.65], [6.85, 1.66, 7.44], [7.14, 10.73, 2.28], [1.73, 9.89, 3.35], [5.94, 4.12, 7.33], [3.24, 8.65, 5.57], [3.92, 10.26, 1.47], [5.49, 5.55, 1.37], [8.08, 6.38, 9.6], [0.47, 8.24, 5.81], [8.43, 8.12, 4.48], [9.89, 10.28, 2.57], [0.18, 1.74, 0.79], [7.85, 5.32, 6.19], [3.01, 4.62, 0.99], [5.17, 2.52, 2.45], [9.27, 9.51, 10.29], [8.89, 5.0, 0.99], [4.98, 4.31, 4.3], [5.16, 6.4, 9.41], [10.48, 5.7, 8.17], [4.81, 2.23, 10.46], [5.77, 9.82, 4.35], [9.13, 10.67, 5.35], [0.05, 5.18, 4.89], [1.18, 9.46, 0.61], [3.43, 3.33, 7.88], [7.91, 1.31, 10.46], [8.49, 2.75, 2.62], [5.9, 7.24, 4.22]], "Zn": [[8.17, 9.28, 6.21], [1.76, 9.19, 7.08], [0.81, 0.84, 2.52], [3.84, 0.54, 10.55], [7.29, 6.32, 0.7], [7.08, 8.77, 3.12], [2.78, 10.46, 4.87], [1.85, 6.06, 2.1], [4.67, 3.62, 0.94], [9.85, 8.45, 1.16], [9.8, 4.87, 6.6], [4.76, 6.02, 3.2]]}}, "density": {"method": "The volume that VASP's r²SCAN+rVV10 gave after the learned potential's quench.", "known_error": "It was 4% from the measured density (root mean square) in 45 oxide glasses and dense films.", "g_per_cm3": 6.18}, "thermal_conductivity": {"method": "Calculated by the harmonic theory of Allen and Feldman, in r²SCAN+rVV10 without spin, by our plane-wave PAW DFT code. That relaxed the cell's atoms again at its volume, to 0.003 eV/Å, and found its force constants by perturbation theory, at 500 eV and Γ. They were interpolated to 4×4×4 wavevectors, with the long-ranged forces of the Born charges. A mode's diffusivity sums its couplings to the others by the heat flux, and we gave that sum's delta function a Gaussian's standard deviation of 1 meV, which is four spacings of the lower half of the modes. The modes have Bose–Einstein statistics, and the structure is frozen at every temperature. Anharmonicity, the long free paths of sound waves, any electrons' heat and a film's interfaces are left out.", "known_error": "It usually reads low, and it failed its check on films. For about 55 bulk oxide glasses at room temperature, it gave a median 0.8 of the measured value, and 0.65 to 1.1 for eight in ten. About a quarter of those were measured as diffusivities, which we multiplied by our own heat capacities. For 19 oxide and nitride films the median was 0.8 too, but that range was 0.5 to 1.6, and it predicted the changes between one laboratory's films no better than assuming none. In–Zn and In–Ga–Zn oxides read 0.45 to 0.75, and no oxide of Hf or Zr could be checked. Other temperatures are nearly unchecked, and the cold values can be much lower still, as Si₃N₄'s was at 100 K.", "at_300_k_w_per_m_k": 0.809, "along_x_y_and_z_at_300_k_w_per_m_k": [0.813, 0.778, 0.837], "by_temperature_w_per_m_k": {"100 K": 0.456, "150 K": 0.598, "200 K": 0.696, "250 K": 0.763, "300 K": 0.809, "400 K": 0.865, "500 K": 0.895, "600 K": 0.913}}, "dielectric_response": {"method": "Perturbation theory in r²SCAN+rVV10 by our DFT code, on a shifted 2×2×2 mesh, with the ions' part from the harmonic modes at Γ. One soft mode can dominate that part in a cell.", "known_error": "These weren't themselves checked against measurements. In 356 oxide cells both constants were a median 2% above those of a method in VASP, whose static constant erred by about 25% against measured oxides. That one was 1.6 to 1.8 times too high for five of nine films with much La or Zr, and only 0.4 to 0.6 of the four highest measured constants, those of Nb₂O₅, SrTa₂O₆, LaLuO₃ and a bismuth borate.", "electronic_dielectric_constant": 4.24, "static_dielectric_constant": 13.8, "mean_born_charges_e": {"Ga": 2.96, "In": 3.22, "O": -2.1, "Zn": 2.18}}, "notes_on_the_results": {"remarks": ["1 of the 6 melts showed Bragg peaks at first, and ended amorphous only when cooled again, faster."]}, "run_times": ["r²SCAN+rVV10 relaxation, perturbation theory with a field and Allen–Feldman sums in our DFT code (99 atoms): 665 s on 16 vCPUs (AMD EPYC)."]}